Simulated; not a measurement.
{"formula": "Ca3PbH2", "space_group": "Cmcm", "property": "Seebeck coefficient against doping and temperature", "of": {"carriers": "electrons"}, "method": {"name": "Boltzmann equation at a constant relaxation time, on HSE06's bands with spin–orbit coupling, as our own script fitted them to its levels and r²SCAN's", "program": "The DFT code and BoltzTraP2 26.3.1", "known_error": "In our tests on five undoped semimetals at 300 K, it had the wrong sign in two, and missed the measured coefficients by 8 to 79 μV/K, while it gave another, Fe₂VAl, a false gap of about 1 eV. In later tests with the DFT code on ScAs and WSi₂, whose bands overlap by over 1 eV, it had the right signs, and missed their small coefficients by up to 7 μV/K. In our tests on 16 doped crystals with gaps under 1 eV in r²SCAN, it missed 66 measured coefficients by 20 μV/K in the median, and nine in ten by under 70."}, "notes": ["BoltzTraP2 interpolated the bands from 161 k-points that symmetry leaves distinct, and misses further points near the edges by about 1 meV.", "The undoped values hang on the gap, and the coefficient above all on the assumption that electrons and holes have the same relaxation time. At 300 K they hold only for a perfect crystal, since a real one's defects can outnumber so few carriers.", "Each mass is that of one parabolic band with as many electrons and the same conductivity or Seebeck coefficient. Those are of the electrons alone, and count the undoped crystal's own among them.", "The values without an axis are for grains of all orientations side by side.", "While one sign of carrier conducts, the coefficient depends on how the relaxation time changes with energy, and not on its length. The second set of values has scattering in proportion to the density of states, which in doped crystals missed measurements by more, nearly always falling short, and sometimes had the wrong sign.", "The highest power factor is sought among the dopings of 10¹⁷ to 10²¹ per cm³ that give the coefficient the carriers' own sign, and leave the Fermi level within 0.5 eV of the gap.", "Doping only moves the Fermi level in the static crystal's bands, which is crude at 10²¹ per cm³. Phonon drag and polarons are left out, and whether the crystal can be so doped or so heated isn't calculated.", "The remaining notes are on the crystal's structure and ground state.", "The ground state's two gaps alone don't show whether spin–orbit coupling has inverted the bands.", "Without spin–orbit coupling, the gap in r²SCAN of a compound of Pb, Bi or Po can be far wider than the real one, as it is in PbTe and Bi₂Te₃.", "With spin–orbit coupling a gap in r²SCAN is usually too narrow, unless the bands are inverted, so it needn't be nearer the real one than the gap without."], "caution": "Some of these results are doubtful; see the notes after them.", "structure": {"cell": {"a": 8.887, "b": 11.415, "c": 5.265}, "sites": [["Ca", "4c", 0, 0.1084, 0.25], ["Ca", "8g", 0.2033, 0.3893, 0.25], ["Pb", "4c", 0, 0.6929, 0.25], ["H", "8e", 0.1515, 0, 0]], "relaxed_in": "r²SCAN", "starting_structure": "a measured one from the Crystallography Open Database"}, "values": {"net_doping_per_cm3": [1e+18, 1e+19, 1e+20, 1e+21], "seebeck_coefficient_microvolt_per_K": {"300 K": [-360, -175, -51, null], "600 K": [-162, -242, -97, null], "900 K": [-128, -186, -133, null]}, "seebeck_coefficient_with_scattering_by_density_of_states_microvolt_per_K": {"300 K": [-311, -133, -29, null], "600 K": [-209, -199, -59, null], "900 K": [-173, -182, -86, null]}, "seebeck_coefficient_by_axis_microvolt_per_K": {"a": {"300 K": [-353, -177, -55, null], "600 K": [143, -198, -103, null], "900 K": [105, -14, -138, null]}, "b": {"300 K": [-364, -179, -55, null], "600 K": [-249, -255, -102, null], "900 K": [-174, -216, -139, null]}, "c": {"300 K": [-360, -174, -50, null], "600 K": [-288, -248, -94, null], "900 K": [-227, -236, -131, null]}}, "conductivity_over_relaxation_time_1e18_per_ohm_m_s": {"300 K": [0.1, 0.98, 8.5, null], "600 K": [0.3, 0.96, 8.3, null], "900 K": [1.2, 1.5, 8.0, null]}, "conductivity_over_relaxation_time_by_axis_1e18_per_ohm_m_s": {"a": {"300 K": [0.042, 0.41, 3.8, null], "600 K": [0.25, 0.44, 3.8, null], "900 K": [0.97, 0.96, 3.7, null]}, "b": {"300 K": [0.049, 0.48, 4.6, null], "600 K": [0.13, 0.49, 4.5, null], "900 K": [0.56, 0.77, 4.4, null]}, "c": {"300 K": [0.21, 2.0, 17, null], "600 K": [0.52, 2.0, 17, null], "900 K": [2.0, 2.9, 16, null]}}, "undoped_seebeck_coefficient_microvolt_per_K": {"300 K": -75, "600 K": -89, "900 K": -117}, "undoped_seebeck_coefficient_with_scattering_by_density_of_states_microvolt_per_K": {"300 K": -197, "600 K": -171, "900 K": -170}, "undoped_seebeck_coefficient_by_axis_microvolt_per_K": {"a": {"300 K": 383, "600 K": 219, "900 K": 118}, "b": {"300 K": -274, "600 K": -200, "900 K": -165}, "c": {"300 K": -370, "600 K": -259, "900 K": -223}}, "undoped_conductivity_over_relaxation_time_1e18_per_ohm_m_s": {"300 K": 0.0085, "600 K": 0.27, "900 K": 1.2}, "undoped_conductivity_over_relaxation_time_by_axis_1e18_per_ohm_m_s": {"a": {"300 K": 0.0096, "600 K": 0.28, "900 K": 0.98}, "b": {"300 K": 0.0033, "600 K": 0.11, "900 K": 0.55}, "c": {"300 K": 0.013, "600 K": 0.43, "900 K": 1.9}}, "undoped_carriers_of_each_sign_per_cm3": {"300 K": 4.8e+16, "600 K": 1.9e+18, "900 K": 9.7e+18}, "fermi_level_above_the_conduction_band_bottom_eV": {"300 K": [-0.04, 0.03, 0.2, null], "600 K": [-0.1, -0.01, 0.19, null], "900 K": [-0.08, -0.04, 0.17, null]}, "conductivity_mass_in_electron_masses": {"300 K": [0.28, 0.29, 0.33, null], "600 K": [0.3, 0.31, 0.34, null], "900 K": [0.33, 0.33, 0.35, null]}, "seebeck_mass_in_electron_masses": {"300 K": [0.36, 0.36, 0.37, null], "600 K": [0.36, 0.36, 0.37, null], "900 K": [0.37, 0.37, 0.38, null]}, "highest_power_factor_over_relaxation_time_1e10_W_per_m_K2_s": {"300 K": 3.1, "600 K": 8.3, "900 K": 14}, "doping_at_that_power_factor_per_cm3": {"300 K": 2e+19, "600 K": 5e+19, "900 K": 1e+20}, "seebeck_coefficient_at_that_power_factor_microvolt_per_K": {"300 K": -135, "600 K": -138, "900 K": -133}, "gap_of_these_bands_eV": 0.26}, "ground_state": {"method": "r²SCAN", "program": "dft", "energy_above_hull_meV_per_atom": 0, "magnetic_order": "none"}, "notes_on_the_results": {"notes": ["The bands are r²SCAN's, corrected by a fit to HSE06's own levels at 46 k-points. Near the edges the fit misses a point that is left out of it by about 2 meV, on average.", "The bands have a gap of 0.26 eV, against a gap of 0.15 eV in r²SCAN with spin–orbit coupling. HSE06 was made self-consistent on a thin k-mesh, which can widen a narrow gap by about 0.05 eV.", "Within 0.3 eV of their bottom, the conduction bands have minima at Γ (one valley).", "The undoped crystal's own electrons and holes change the coefficient by 10 μV/K or more up to 10¹⁹ per cm³ at 600 K and up to 10¹⁹ at 900 K, and the second set's often at heavier doping and lower temperature too. Those values hang on the gap, and on giving electrons and holes the same relaxation time.", "A null Seebeck coefficient at one doping is where the Fermi level would lie over 0.5 eV beyond the gap, which wasn't calculated."]}, "run_times": {"this_property": ["r²SCAN+SOC single point with band energies, 6 runs (12 atoms, 80 k-points): from 9 s (bands at 5 k-points) to 24 s (bands at 63 k-points) on 16 vCPUs (AMD EPYC), summing to 95 s.", "Gaussian-process model of a hybrid's correction to the bands, 3 runs: 1 s each on 4 vCPUs (Intel Xeon), summing to 3 s.", "HSE06+SOC single point with band energies, 2 runs (12 atoms, 16 k-points, light settings): 81 s (bands at 17 k-points) and 1.7 min (bands at 21 k-points) on 16 vCPUs (AMD EPYC).", "BoltzTraP2, band interpolation and Boltzmann transport (12 atoms, 7 bands, 161 irreducible k-points): 8 s on 4 vCPUs (Intel Xeon).", "BoltzTraP2, band interpolation and search for valleys (12 atoms, 7 bands, 161 irreducible k-points): 5 s on 4 vCPUs (Intel Xeon).", "Together these used 75 vCPU-minutes."]}}